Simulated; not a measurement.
{"formula": "RbAu(SeO4)2", "space_group": "P-1", "property": "band gap", "method": {"name": "HSE06, without phonons or spin–orbit coupling, but for the values that name the coupling", "program": "dft", "known_error": "In our one test on a compound with trivalent Cu, Ag or Au, the mixed-valent AgO, HSE06's gap was a few tenths of an eV narrower than the measured one, though it often overstates other metals' gaps between d levels."}, "notes": ["If this gap lies between the filled and the empty d levels of Au, excitations within that shell can absorb light far below it.", "HSE06's band edges were sought on its k-mesh, at points where the ground state's bands lie at or near their edges, and where its own levels pointed to a narrower gap. So a place that symmetry doesn't fix is usually taken from those bands, and is only rough.", "The change that spin–orbit coupling makes to the gap is from HSE06 made self-consistent with it.", "Coordinates of k are in the reciprocal axes of the conventional cell."], "caution": "The crystal's structure or ground state is in some doubt; see the notes after the results.", "structure": {"cell": {"a": 4.341, "b": 5.238, "c": 9.202, "alpha": 75.28, "beta": 87.47, "gamma": 73.62}, "sites": [["Rb", "1a", 0, 0, 0], ["Au", "1g", 0, 0.5, 0.5], ["Se", "2i", 0.4452, 0.6242, 0.7356], ["O", "2i", 0.2026, 0.7381, 0.5775], ["O", "2i", 0.216, 0.6039, 0.3074], ["O", "2i", 0.3089, 0.4431, 0.8786], ["O", "2i", 0.5106, 0.8999, 0.7573]], "relaxed_in": "r²SCAN", "starting_structure": "a calculated one from the Alexandria database"}, "values": {"band_gap_eV": 3.63, "gap_type": "indirect", "valence_top_at": "zone-boundary point k = (0.5, 0.5, 0)", "conduction_bottom_at": "near k = (0.22, 0.13, 0.41)", "least_direct_gap_eV": 3.81, "least_direct_gap_at": "zone-boundary point k = (0.5, 0.5, 0)", "band_gap_with_spin_orbit_eV": 3.71, "least_direct_gap_with_spin_orbit_eV": 3.88}, "ground_state": {"method": "r²SCAN", "program": "dft", "energy_above_hull_meV_per_atom": 13, "band_gap_eV": 2.34, "band_gap_with_spin_orbit_eV": 2.39, "magnetic_order": "none"}, "notes_on_the_results": {"notes": ["In hindsight, the test on AgO probably shows no error of HSE06's.", "The remaining notes are on the crystal's structure and ground state.", "The crystal lies 13 meV per atom above another structure of this formula, a measured one (COD 1510266) in space group C2/m."]}, "run_times": {"this_property": ["HSE06 single point with band energies, 2 runs (12 atoms, bands at 2 k-points): 12 s (24 k-points) and 32 s (64 k-points) on 16 vCPUs (Intel Xeon).", "HSE06+SOC single point with band energies (12 atoms, 24 k-points, bands at 2 k-points): 1.7 min on 16 vCPUs (Intel Xeon).", "Together these used 39 vCPU-minutes."]}}